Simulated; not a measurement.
{"material": "amorphous In₅₇Zn₂₉Al₁₄ oxide", "nominal_atomic_percent": {"Al": 5.94, "In": 24.2, "O": 57.54, "Zn": 12.31}, "how_its_cells_were_made": "The learned potential PET-MAD-S 1.6 cooled 6 melts of about 99 atoms (starting temperature 3100 to 3300 K) at 67 to 73 K/ps, with its pressure corrected to DFT's, to 45% of their starting temperature, and then to 300 K in a few ps. VASP, in r²SCAN+rVV10 without spin, then relaxed each glass's atoms and volume at 0 K. Springs kept the hot anions from pairing. So fast a quench leaves more disorder than a real glass has, and the composition may really crystallise or unmix.", "cell": "Number 2 of 6. One cell's values scatter about the glass's.", "atoms_in_the_cell": {"Al": 6, "In": 24, "O": 57, "Zn": 12}, "structure": {"method": "A learned potential's quench, last relaxed in r²SCAN+rVV10 by our DFT code.", "cubic_cell_side_angstrom": 10.708, "positions_angstrom": {"Al": [[5.05, 1.49, 4.91], [6.58, 0.71, 2.39], [7.32, 3.51, 4.02], [4.63, 9.67, 0.08], [7.19, 3.19, 0.71], [8.88, 9.21, 6.33]], "In": [[7.39, 0.14, 9.87], [9.61, 0.95, 4.14], [4.43, 4.82, 9.35], [6.34, 6.25, 1.69], [3.57, 7.28, 6.14], [3.98, 9.23, 3.1], [6.12, 6.23, 4.98], [9.39, 5.95, 0.32], [2.13, 1.74, 8.57], [3.63, 6.98, 0.74], [10.27, 0.96, 0.32], [1.84, 3.99, 0.66], [10.66, 3.52, 6.04], [3.49, 3.98, 6.33], [3.97, 4.24, 3.19], [9.86, 8.61, 9.47], [1.44, 9.16, 1.09], [4.3, 1.79, 0.29], [9.12, 6.43, 4.05], [2.17, 9.23, 8.63], [8.26, 5.78, 7.36], [2.01, 1.23, 2.81], [1.24, 5.66, 8.68], [10.7, 3.8, 3.01]], "O": [[0.2, 10.62, 2.22], [5.42, 6.45, 10.15], [9.11, 7.48, 6.09], [4.48, 0.81, 6.39], [4.98, 3.76, 7.68], [6.73, 1.04, 8.15], [8.06, 3.97, 8.33], [1.69, 7.53, 5.22], [6.36, 6.71, 7.06], [7.39, 9.96, 5.82], [0.14, 5.18, 4.73], [10.34, 8.02, 3.35], [1.56, 0.15, 7.36], [10.51, 7.75, 0.56], [5.77, 3.14, 10.34], [3.81, 2.71, 4.61], [9.11, 9.85, 7.98], [8.44, 6.99, 9.28], [1.89, 4.84, 2.62], [4.48, 5.34, 1.57], [4.98, 8.14, 4.64], [3.05, 5.78, 7.58], [4.05, 5.52, 5.0], [6.61, 2.29, 5.1], [5.86, 0.31, 0.77], [0.03, 1.8, 9.07], [7.94, 4.99, 5.22], [3.2, 10.53, 1.48], [6.72, 2.45, 2.27], [5.89, 9.34, 9.42], [0.72, 2.15, 4.25], [5.35, 0.25, 3.61], [3.17, 8.63, 10.33], [10.37, 5.22, 7.35], [3.32, 2.63, 1.89], [7.62, 4.9, 0.76], [0.78, 10.1, 10.04], [0.6, 2.46, 1.4], [3.82, 0.37, 9.47], [2.58, 5.64, 10.28], [6.15, 4.73, 3.44], [8.01, 10.51, 2.98], [9.41, 1.85, 6.27], [5.14, 8.43, 1.44], [7.28, 7.35, 3.33], [2.45, 7.82, 2.35], [8.92, 2.87, 3.62], [2.99, 3.08, 9.84], [3.67, 9.04, 7.21], [2.41, 10.27, 4.17], [10.15, 10.07, 5.41], [8.4, 2.08, 10.67], [9.74, 5.48, 2.29], [8.87, 9.96, 0.24], [0.05, 4.61, 10.15], [1.73, 3.21, 7.1], [0.74, 7.71, 8.24]], "Zn": [[6.4, 7.52, 8.89], [0.29, 6.85, 6.33], [6.5, 2.93, 8.4], [2.9, 10.52, 5.99], [7.55, 1.16, 6.4], [5.09, 10.47, 7.9], [1.31, 6.56, 3.4], [10.35, 0.59, 7.44], [0.81, 9.13, 4.43], [6.74, 9.17, 4.22], [9.54, 3.29, 9.24], [9.34, 9.17, 2.09]]}}, "density": {"method": "The volume that VASP's r²SCAN+rVV10 gave after the learned potential's quench.", "known_error": "It was 4% from the measured density (root mean square) in 45 oxide glasses and dense films.", "g_per_cm3": 6.24}, "thermal_conductivity": {"method": "Calculated by the harmonic theory of Allen and Feldman, in r²SCAN+rVV10 without spin, by our plane-wave PAW DFT code. That relaxed the cell's atoms again at its volume, to 0.003 eV/Å, and found its force constants by perturbation theory, at 500 eV and Γ. They were interpolated to 4×4×4 wavevectors, with the long-ranged forces of the Born charges. A mode's diffusivity sums its couplings to the others by the heat flux, and we gave that sum's delta function a Gaussian's standard deviation of 1.1 meV, which is four spacings of the lower half of the modes. The modes have Bose–Einstein statistics, and the structure is frozen at every temperature. Anharmonicity, the long free paths of sound waves, any electrons' heat and a film's interfaces are left out.", "known_error": "It usually reads low, and it failed its check on films. For about 55 bulk oxide glasses at room temperature, it gave a median 0.8 of the measured value, and 0.65 to 1.1 for eight in ten. About a quarter of those were measured as diffusivities, which we multiplied by our own heat capacities. For 19 oxide and nitride films the median was 0.8 too, but that range was 0.5 to 1.6, and it predicted the changes between one laboratory's films no better than assuming none. In–Zn and In–Ga–Zn oxides read 0.45 to 0.75, and no oxide of Hf or Zr could be checked. Other temperatures are nearly unchecked, and the cold values can be much lower still, as Si₃N₄'s was at 100 K.", "at_300_k_w_per_m_k": 0.82, "along_x_y_and_z_at_300_k_w_per_m_k": [0.765, 0.845, 0.85], "by_temperature_w_per_m_k": {"100 K": 0.46, "150 K": 0.608, "200 K": 0.707, "250 K": 0.774, "300 K": 0.82, "400 K": 0.874, "500 K": 0.903, "600 K": 0.92}}, "dielectric_response": {"method": "Perturbation theory in r²SCAN+rVV10 by our DFT code, on a shifted 2×2×2 mesh, with the ions' part from the harmonic modes at Γ. One soft mode can dominate that part in a cell.", "known_error": "These weren't themselves checked against measurements. In 356 oxide cells both constants were a median 2% above those of a method in VASP, whose static constant erred by about 25% against measured oxides. That one was 1.6 to 1.8 times too high for five of nine films with much La or Zr, and only 0.4 to 0.6 of the four highest measured constants, those of Nb₂O₅, SrTa₂O₆, LaLuO₃ and a bismuth borate.", "electronic_dielectric_constant": 4.22, "static_dielectric_constant": 18.8, "mean_born_charges_e": {"Al": 2.85, "In": 3.21, "O": -2.11, "Zn": 2.18}}, "run_times": ["r²SCAN+rVV10 relaxation, perturbation theory with a field and Allen–Feldman sums in our DFT code (99 atoms): 560 s on 16 vCPUs (AMD EPYC)."]}